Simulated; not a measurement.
{"formula": "BaB2S4", "space_group": "Cc", "property": "piezoelectric response", "method": {"name": "r²SCAN, from the Berry phases and stresses of strained cells, the Born charges and the vibrations at Γ, at 0 K", "program": "dft", "known_error": "In our tests of r²SCAN on three crystals like wurtzite, d₃₃ was 2 to 20% from the measured one, and a soft crystal's coefficients, or those whose electrons' and atoms' parts largely cancel, can be much further off."}, "notes": ["The coefficients are the independent ones of one domain, in Voigt's notation, with x along a and y in the plane of a and b. e is for a held strain, and d for a free crystal.", "The remaining notes are on the crystal's structure and ground state.", "The gap in r²SCAN is typically 20 to 30% too narrow, by our tests."], "values": {"largest_longitudinal_e_C_per_m2": 0.38, "largest_longitudinal_d_pC_per_N": 22.9, "largest_shear_d_pC_per_N": 30.2, "size_of_hydrostatic_d_pC_per_N": 7.8, "largest_longitudinal_g_mV_m_per_N": 269, "largest_thickness_coupling_k2_percent": 5.3, "largest_shear_thickness_coupling_k2_percent": 9.3, "largest_clamped_film_e31f_C_per_m2": 0.47, "largest_harvesting_figure_GPa": 2.8, "e_C_per_m2": {"e11": 0.0, "e12": -0.24, "e13": 0.01, "e15": 0.15, "e24": -0.04, "e26": -0.29, "e31": 0.07, "e32": -0.08, "e33": 0.28, "e35": 0.16}, "d_pC_per_N": {"d11": 5.0, "d12": -9.3, "d13": 6.0, "d15": 15.3, "d24": -4.1, "d26": -16.9, "d31": 3.8, "d32": -7.2, "d33": 11.1, "d35": 21.9}, "elastic_constants_GPa": {"C11": 45.7, "C12": 24.3, "C13": 27.9, "C22": 48.7, "C23": 23.2, "C33": 86.7, "C44": 23.5, "C55": 22.6, "C66": 17.9, "C15": -10.9, "C25": -3.3, "C35": -28.4, "C46": -3.1}}, "structure": {"cell": {"a": 6.742, "b": 15.815, "c": 6.06, "beta": 110.28}, "sites": [["Ba", "4a", 0, 0.154, 0], ["B", "4a", 0.0717, 0.481, 0.9011], ["B", "4a", 0.3121, 0.1331, 0.5867], ["S", "4a", 0.1201, 0.2154, 0.537], ["S", "4a", 0.2487, 0.4876, 0.7144], ["S", "4a", 0.3169, 0.0498, 0.7939], ["S", "4a", 0.4776, 0.1351, 0.4041]], "relaxed_in": "r²SCAN", "starting_structure": "a measured one from the Crystallography Open Database"}, "ground_state": {"method": "r²SCAN", "program": "dft", "energy_above_hull_meV_per_atom": 0, "magnetic_order": "none"}, "notes_on_the_results": {"notes": ["The longitudinal e is largest in size along (x, y, z) = (0.50, 0.00, 0.87), at +0.38 C/m². Of that, −0.21 comes from the electrons with the atoms held, and +0.59 from the atoms' shifts, to which the vibration at 90 cm⁻¹ (50% S and 43% Ba, by kinetic energy) gives +0.37.", "A plate's most nearly longitudinal thickness vibration has a coupling k² of up to 5.3%, with the plate's normal along (x, y, z) = (0.69, 0.00, 0.73). Along it, the static permittivity with the cell held is 8.4, and the stiffness against stretching is 30 GPa. A shear thickness vibration's k² is up to 9.3%, with the normal along (x, y, z) = (0.71, 0.46, 0.53).", "In a film that its substrate holds in the plane, the transverse coefficient e₃₁,f, which is the charge on its faces for a stretch in the plane, is up to 0.47 C/m² in size, with the film's normal along (x, y, z) = (0.56, 0.23, 0.79). The harvesting figure e₃₁,f²/ε is up to 2.8 GPa, with the normal along (x, y, z) = (0.59, 0.19, 0.79), where the film's relative permittivity is 9.0.", "In size, the largest longitudinal d is 22.9 pC/N, along (x, y, z) = (0.60, 0.00, 0.80). The largest voltage coefficient g of a plate with electrodes on its faces, which is d over the free crystal's permittivity, both along its normal, is 269 mV m/N, along (x, y, z) = (0.59, 0.00, 0.80). The largest shear coefficient of any cut is 30.2 pC/N in size, with the field along (x, y, z) = (0.64, 0.53, 0.56), and the shear in a plane that contains the field. The hydrostatic coefficient, which is the polarisation that an equal pressure on all sides gives, is 7.8 pC/N in size."]}, "run_times": {"this_property": ["r²SCAN DFPT Γ-point phonons, permittivity and Born charges with their ground state (14 atoms, 36 k-points, 48-point k-mesh for the field's response in a reduced basis): 6.8 min on 16 vCPUs (AMD EPYC).", "r²SCAN single point with Berry-phase polarisation, 9 runs (14 atoms, 4×4×4 k-mesh): 31 to 37 s each on 4 vCPUs, summing to 5.2 min.", "Together these used 2.2 vCPU-hours."]}}